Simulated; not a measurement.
{"material": "amorphous Sn₆₆Si₂₇Zn₇ oxide", "family": "amorphous oxide semiconductors", "design": {"base": "Sn", "second": "Zn", "second_percent": 7, "third": "Si", "third_percent": 27, "fourth": null, "fourth_percent": 0}, "nominal_atomic_percent": {"O": 65.87, "Si": 9.22, "Sn": 22.53, "Zn": 2.39}, "method": "One cell of this glass, which learned potentials quenched from the melt and DFT then relaxed. One cell's values scatter about the glass's. Springs kept the hot anions from pairing. So fast a quench leaves more disorder than a real glass has, and the composition may really crystallise or unmix. VASP then calculated the cells in r²SCAN+rVV10 at one k-point, without spin. A cell counts as relaxed if no force is over 0.15 eV/Å. A learned potential proposes how the ions follow a strain or a field, and directions in which it slides are pinned. That can leave one cell's modulus a fifth too high. The moduli are Voigt's averages, an upper bound. Neighbours are counted within 1.32 times the cation's usual distance to its three nearest anions, and their means are over the cations. The mean bond length averages each kind of bond's median. The formation energy is from the elements' crystals and molecules, whose runs had their own cutoff and k-meshes, with no correction. The electrons' responses are plain r²SCAN's. ε∞ is from our DFT code, by perturbation theory on a 3×3×3 mesh, with the cells as VASP had relaxed them. The ions' part of κ is VASP's, with Born charges from a finite field at one k-point. The spectrum is VASP's, of independent electrons on a 3×3×3 mesh, with the empty bands raised by HSE06's shift. Tauc's line is fitted where α is 30,000 to 200,000 per cm, and no gap is given where it ends well below the cells' lowest transitions. The index is at 633 nm, from our DFT code's ε∞, with that spectrum's dispersion.", "check_against_measurements": {"summary": "Against measurements on dense films and bulk glasses of oxides and oxynitrides, this method's mean error, and its root-mean-square error in a change, were: density 1% low and 5% (45 cases); Young's modulus 18% low and 21% (29 cases); index 1% high and 3% (34 cases); dielectric constant κ 3% low and 37% (76 cases); Tauc gap 13% low and 23% (31 cases, and 1 with no value). Over amorphous materials of all sorts, they were 1% high and 2% for 50 bond lengths, and 1% high and 13% for 53 coordination numbers. No formation energy or thermal conductivity was compared. Those cases had ε∞ from VASP's finite field at one k-point, so the index and κ with our DFT code's ε∞ haven't been compared with measurements.", "properties": {"density": {"bar": "met", "least_change_taken_as_resolved": "12%"}, "Young's modulus": {"bar": "missed, with an error in a change of 21% (23% among films), against a bar of 11% and 64% for predicting no change", "least_change_taken_as_resolved": "26%"}, "refractive index": {"bar": "missed, with an error in a change of 4.1% among films, against a bar of 3.5% and 19% for predicting no change", "least_change_taken_as_resolved": "7%"}, "dielectric constant κ": {"bar": "missed, with an error in a change of 37% (45% among films), against a bar of 15% and 90% for predicting no change", "least_change_taken_as_resolved": "57%"}, "mean bond length": {"bar": "missed, with an error in a change of 2.7% among films, against a bar of 2% and 22% for predicting no change", "least_change_taken_as_resolved": "4%"}, "mean coordination number": {"bar": "missed, with an error in a change of 13% (15% among films), against a bar of 10% and 69% for predicting no change", "least_change_taken_as_resolved": "17%"}}}, "atoms_in_the_cell": {"O": 64, "Si": 9, "Sn": 22, "Zn": 2}, "density_g_per_cm3": 4.839, "youngs_modulus_gpa": 77.964, "mean_coordination": 5.182, "mean_bond_length_angstrom": 1.967, "formation_energy_ev_per_atom": -1.992, "static_dielectric_constant": 9.352, "refractive_index": 1.85, "tauc_gap_ev": 3.085, "bulk_modulus_gpa": 60.926, "shear_modulus_gpa": 30.295, "electronic_dielectric_constant": 3.306, "hse06_gap_between_levels_at_gamma_ev": 2.956, "failures": [], "structure_from_the_learned_potential": {"cubic_cell_side_angstrom": 11.139, "positions_angstrom": {"O": [[4.283, 5.306, 9.12], [2.041, 5.978, 5.797], [10.105, 2.104, 5.198], [10.37, 10.416, 4.211], [8.148, 6.664, 5.418], [1.309, 3.283, 4.188], [2.56, 7.657, 7.912], [3.442, 2.442, 10.739], [8.349, 2.901, 6.674], [10.574, 0.145, 1.237], [7.97, 11.113, 4.272], [8.451, 3.653, 0.533], [3.738, 1.747, 2.464], [10.89, 2.966, 7.598], [6.224, 4.962, 4.88], [9.5, 5.578, 10.128], [6.348, 4.331, 7.589], [5.553, 0.574, 5.425], [1.117, 0.049, 10.051], [0.802, 9.255, 2.509], [6.207, 2.035, 1.068], [5.406, 10.854, 0.094], [6.633, 1.775, 8.355], [7.819, 10.954, 1.173], [8.761, 4.446, 3.114], [9.573, 1.116, 9.866], [3.737, 9.798, 9.448], [10.924, 0.004, 7.12], [4.929, 8.156, 1.727], [5.641, 9.474, 7.206], [1.424, 5.49, 8.694], [1.548, 0.346, 3.629], [10.212, 4.48, 5.159], [4.239, 0.977, 8.104], [0.177, 2.849, 1.686], [4.714, 6.712, 6.869], [0.229, 3.081, 10.269], [9.093, 1.903, 2.393], [9.617, 7.427, 2.502], [2.839, 7.675, 0.079], [1.964, 6.939, 2.756], [0.217, 8.379, 0.033], [2.874, 10.617, 0.654], [9.738, 5.06, 7.408], [0.11, 5.337, 3.084], [7.554, 7.079, 7.893], [3.391, 3.537, 7.157], [6.818, 5.427, 10.346], [10.98, 7.824, 7.957], [8.027, 10.853, 7.027], [8.303, 3.548, 9.176], [2.801, 1.267, 5.94], [5.837, 0.039, 2.805], [6.794, 2.288, 3.941], [5.628, 4.181, 2.476], [5.262, 7.585, 9.913], [10.565, 7.306, 5.415], [0.751, 5.813, 0.189], [3.767, 3.77, 4.439], [1.534, 9.25, 5.163], [2.763, 4.49, 1.858], [4.671, 5.375, 0.456], [1.986, 1.706, 8.471], [4.138, 6.038, 3.589]], "Si": [[6.463, 0.736, 4.135], [8.21, 4.645, 10.349], [5.007, 4.693, 3.933], [0.889, 10.073, 3.93], [9.844, 3.497, 6.407], [3.139, 1.972, 7.33], [6.283, 0.364, 1.269], [5.278, 5.932, 10.179], [7.338, 3.13, 7.935]], "Sn": [[0.943, 10.106, 0.633], [9.992, 2.059, 0.392], [3.147, 0.615, 9.952], [10.522, 3.282, 3.479], [3.118, 5.433, 7.543], [1.136, 7.768, 6.395], [4.287, 9.155, 0.177], [6.104, 0.223, 7.295], [10.86, 4.571, 9.033], [9.438, 0.302, 5.865], [4.269, 3.171, 1.227], [3.646, 6.635, 1.665], [4.449, 8.348, 8.17], [6.553, 5.976, 6.536], [9.517, 6.155, 4.028], [2.103, 5.157, 3.867], [7.429, 3.206, 2.317], [9.158, 10.98, 2.622], [9.349, 7.055, 7.114], [0.033, 1.16, 8.684], [2.741, 1.869, 4.104], [0.237, 7.084, 1.642]], "Zn": [[1.383, 7.158, 9.932], [1.278, 4.047, 0.631]]}}, "structure_relaxed_by_dft": {"cubic_cell_side_angstrom": 11.131, "positions_angstrom": {"O": [[4.276, 5.278, 9.107], [2.033, 5.975, 5.786], [10.107, 2.115, 5.189], [10.366, 10.419, 4.218], [8.133, 6.65, 5.419], [1.308, 3.283, 4.181], [2.551, 7.668, 7.897], [3.422, 2.433, 10.748], [8.359, 2.872, 6.674], [10.57, 0.148, 1.242], [7.967, 11.12, 4.262], [8.44, 3.634, 0.532], [3.752, 1.755, 2.473], [10.892, 2.981, 7.593], [6.222, 4.941, 4.887], [9.49, 5.578, 10.134], [6.352, 4.297, 7.59], [5.55, 0.572, 5.424], [1.122, 0.057, 10.044], [0.801, 9.254, 2.507], [6.203, 2.038, 1.061], [5.406, 10.844, 0.08], [6.676, 1.728, 8.367], [7.82, 10.951, 1.158], [8.756, 4.46, 3.101], [9.57, 1.104, 9.867], [3.732, 9.789, 9.431], [10.904, 0.018, 7.129], [4.93, 8.155, 1.72], [5.624, 9.451, 7.196], [1.428, 5.476, 8.68], [1.542, 0.362, 3.613], [10.206, 4.49, 5.156], [4.253, 0.99, 8.106], [0.177, 2.854, 1.685], [4.707, 6.689, 6.87], [0.222, 3.08, 10.256], [9.081, 1.896, 2.405], [9.617, 7.46, 2.527], [2.82, 7.686, 0.082], [1.962, 6.943, 2.753], [0.191, 8.393, 0.023], [2.878, 10.618, 0.662], [9.72, 5.067, 7.404], [0.108, 5.345, 3.084], [7.53, 7.062, 7.91], [3.39, 3.53, 7.117], [6.802, 5.397, 10.34], [10.981, 7.779, 7.97], [8.021, 10.79, 6.99], [8.316, 3.54, 9.168], [2.805, 1.242, 5.933], [5.838, 0.032, 2.793], [6.772, 2.291, 3.935], [5.636, 4.191, 2.469], [5.249, 7.565, 9.902], [10.547, 7.321, 5.421], [0.743, 5.819, 0.189], [3.763, 3.766, 4.427], [1.533, 9.253, 5.171], [2.755, 4.485, 1.864], [4.654, 5.372, 0.455], [1.995, 1.711, 8.464], [4.141, 6.038, 3.583]], "Si": [[6.454, 0.732, 4.127], [8.203, 4.634, 10.347], [5.007, 4.69, 3.929], [0.892, 10.074, 3.93], [9.846, 3.5, 6.4], [3.144, 1.965, 7.317], [6.28, 0.369, 1.256], [5.269, 5.912, 10.167], [7.348, 3.1, 7.938]], "Sn": [[0.946, 10.107, 0.631], [9.984, 2.051, 0.401], [3.155, 0.616, 9.937], [10.516, 3.292, 3.473], [3.109, 5.416, 7.53], [1.134, 7.763, 6.389], [4.276, 9.154, 0.176], [6.106, 0.202, 7.287], [10.846, 4.581, 9.027], [9.43, 0.321, 5.859], [4.266, 3.178, 1.228], [3.639, 6.64, 1.666], [4.441, 8.327, 8.166], [6.547, 5.947, 6.542], [9.511, 6.161, 4.032], [2.1, 5.155, 3.86], [7.427, 3.208, 2.323], [9.149, 10.957, 2.615], [9.325, 7.061, 7.12], [0.042, 1.185, 8.689], [2.743, 1.872, 4.107], [0.233, 7.099, 1.639]], "Zn": [[1.349, 7.172, 9.905], [1.285, 4.043, 0.615]]}}, "run_times": ["melt and quench on the learned potential PET-MAD-S 1.6, 6 runs (97 to 100 atoms): 6,099 to 15,128 s each on 4 vCPUs (AMD EPYC).", "r²SCAN response to a field in our DFT code, 4 runs (97 to 100 atoms): 26 to 33 s each on one H100."]}